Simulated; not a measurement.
{"material": "amorphous Ge₂₁Sn₁₅Se₆₄", "nominal_atomic_percent": {"Ge": 21.0, "Se": 64.0, "Sn": 15.0}, "how_its_cells_were_made": "A learned potential (a NEP) cooled 6 melts of about 100 atoms (starting temperature 1200 K) at 0.7 K/ps, under 0.3 GPa, and another, PET-MAD, annealed them. VASP, in r²SCAN+rVV10 without spin, then relaxed each glass's atoms and volume at 0 K. The melts were cooled under a load, which was chosen to bring six trial glasses near their measured densities. So fast a quench leaves more disorder than a real glass has, and the composition may really crystallise or unmix.", "cell": "Number 6 of 6. One cell's values scatter about the glass's.", "atoms_in_the_cell": {"Ge": 21, "Se": 64, "Sn": 15}, "structure": {"method": "A learned potential's quench, last relaxed in r²SCAN+rVV10 by our DFT code.", "cubic_cell_side_angstrom": 14.507, "positions_angstrom": {"Ge": [[3.61, 9.08, 6.8], [6.63, 0.64, 1.12], [14.46, 11.26, 2.24], [3.34, 3.02, 11.25], [10.38, 2.54, 13.75], [14.38, 12.84, 13.66], [11.12, 11.87, 4.76], [2.71, 7.13, 0.39], [8.85, 0.08, 6.04], [2.44, 3.69, 6.68], [8.69, 2.9, 7.34], [11.83, 8.01, 10.04], [1.87, 12.39, 6.84], [5.64, 4.45, 8.52], [8.86, 7.02, 11.42], [14.18, 3.27, 4.84], [7.92, 6.27, 6.38], [6.99, 8.65, 13.51], [11.2, 8.54, 2.92], [7.88, 7.64, 3.69], [10.97, 13.63, 11.95]], "Se": [[12.23, 7.72, 4.87], [0.05, 12.0, 8.31], [0.95, 2.98, 11.4], [4.8, 3.79, 6.37], [2.05, 1.53, 7.58], [13.27, 13.13, 1.17], [9.81, 4.94, 6.93], [0.62, 6.11, 14.33], [2.01, 12.77, 3.01], [6.87, 5.59, 4.34], [7.69, 2.07, 5.34], [12.1, 5.76, 10.79], [12.53, 4.33, 3.44], [0.79, 2.2, 1.22], [2.24, 8.86, 1.97], [1.92, 3.82, 4.35], [2.36, 10.52, 5.41], [8.76, 8.38, 5.76], [12.1, 4.24, 13.83], [3.49, 7.08, 5.52], [10.45, 12.16, 13.75], [12.87, 8.36, 1.3], [8.21, 3.56, 14.06], [6.61, 6.76, 11.84], [9.99, 12.63, 10.06], [13.63, 3.92, 7.09], [11.04, 11.0, 6.9], [3.53, 11.53, 10.91], [7.68, 2.75, 1.67], [4.36, 1.31, 1.33], [5.67, 9.97, 7.41], [3.79, 12.88, 8.11], [4.45, 1.03, 10.76], [7.17, 10.64, 11.83], [6.51, 6.62, 8.24], [9.51, 7.06, 2.11], [13.47, 12.15, 4.42], [0.54, 10.51, 13.67], [13.52, 8.02, 8.43], [6.29, 9.25, 2.91], [7.26, 13.45, 2.63], [10.39, 14.08, 4.32], [13.92, 0.95, 4.55], [9.89, 4.95, 10.98], [10.25, 1.38, 11.68], [4.64, 11.5, 0.54], [7.24, 2.87, 9.26], [3.79, 4.91, 9.87], [7.31, 12.98, 6.7], [4.3, 5.78, 1.55], [9.52, 8.42, 9.51], [1.87, 14.1, 13.34], [3.63, 8.09, 12.9], [2.58, 8.25, 8.75], [10.13, 1.11, 7.82], [4.28, 0.57, 4.75], [3.96, 3.88, 13.39], [7.18, 14.39, 13.5], [9.59, 8.25, 13.31], [10.04, 10.62, 3.02], [12.38, 9.74, 11.54], [0.95, 5.29, 7.65], [10.99, 1.13, 1.05], [13.37, 13.64, 11.68]], "Sn": [[4.97, 9.26, 9.95], [3.05, 10.6, 13.22], [4.25, 7.75, 3.21], [1.77, 0.03, 5.23], [12.84, 2.87, 1.32], [7.62, 11.97, 14.48], [1.46, 3.74, 13.79], [14.22, 6.9, 3.11], [3.22, 13.62, 0.95], [2.27, 13.99, 10.2], [0.54, 9.83, 9.96], [4.94, 0.87, 7.41], [13.5, 9.98, 6.31], [9.82, 10.54, 11.67], [5.52, 12.57, 4.61]]}}, "density": {"method": "The volume that VASP's r²SCAN+rVV10 gave after the learned potential's quench.", "known_error": "It was about 4% under the measured density in 32 chalcogenide glasses and films.", "g_per_cm3": 4.55}, "thermal_conductivity": {"method": "Calculated by the harmonic theory of Allen and Feldman, in r²SCAN+rVV10 without spin, by our plane-wave PAW DFT code. That relaxed the cell's atoms again at its volume, to 0.003 eV/Å, and found its force constants by perturbation theory, at 300 eV and Γ. They were interpolated to 4×4×4 wavevectors, with the long-ranged forces of the Born charges. A mode's diffusivity sums its couplings to the others by the heat flux, and we gave that sum's delta function a Gaussian's standard deviation of 0.39 meV, which is four spacings of the lower half of the modes. The modes have Bose–Einstein statistics, and the structure is frozen at every temperature. Anharmonicity, the long free paths of sound waves, any electrons' heat and a film's interfaces are left out.", "known_error": "It usually reads low, and it failed its check on changes. For about 35 chalcogenide glasses and films at room temperature, it gave a median of about 0.75 of the measured value, and 0.6 to 1.15 for eight in ten. Most bulk selenides read about 0.7, as did Ge₂Sb₂Te₅, the best-measured film, while one laboratory's films and two Te-rich glasses mostly read high. It followed the changes among bulk Ge–Ga–Se glasses, but among like tellurides it did worse than assuming none. Other temperatures are unchecked, and many such glasses soften or crystallise below 600 K.", "at_300_k_w_per_m_k": 0.141, "along_x_y_and_z_at_300_k_w_per_m_k": [0.156, 0.137, 0.132], "by_temperature_w_per_m_k": {"100 K": 0.127, "150 K": 0.135, "200 K": 0.138, "250 K": 0.14, "300 K": 0.141, "400 K": 0.143, "500 K": 0.143, "600 K": 0.143}}, "dielectric_response": {"method": "Perturbation theory in r²SCAN+rVV10 by our DFT code, on one shifted k-point, with the ions' part from the harmonic modes at Γ. One soft mode can dominate that part in a cell.", "known_error": "These weren't checked against measurements, and defect levels in a quenched cell's gap can inflate them. In 99 chalcogenide cells the electronic constant was a median 6% above that of a method in VASP, and the static one 9%.", "electronic_dielectric_constant": 7.65, "static_dielectric_constant": 13.3, "mean_born_charges_e": {"Ge": 2.43, "Se": -1.48, "Sn": 2.93}}, "run_times": ["r²SCAN+rVV10 relaxation, perturbation theory with a field and Allen–Feldman sums in our DFT code (100 atoms): 986 s on 16 vCPUs (AMD EPYC)."]}